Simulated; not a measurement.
{"formula": "CsNb3SBr7", "space_group": "P2_1/c", "property": "Bader charges", "method": {"name": "r²SCAN+rVV10, with Bader's analysis of the density", "program": "our DFT code", "known_error": "In our tests on over 100 crystals, our DFT code's and VASP's mean charges of an element differed by 0.01 e in the median, and by about 0.3 e at most, in perchlorates, where our DFT code's match a calculation with all the electrons."}, "notes": ["Sites are numbered by element in the order of the structure's list, and are given only where an element's atoms differ by 0.05 e or more.", "A Bader charge is not an oxidation state: in a salt it's usually smaller, and in an alloy it also counts how the atoms share the space.", "Our own script averages the atoms' charges, and gives any maximum of the density on a bond between two like atoms of a non-metal or metalloid to those atoms.", "Electrons between the atoms, as in an electride, count as an atom's unless the density has a maximum there."], "caution": "The crystal's structure or ground state is in some doubt; see the notes after the results.", "values": {"mean_charges_e": {"Cs": 0.85, "Nb": 1.45, "S": -1.09, "Br": -0.59}, "charges_of_unlike_sites_e": {"Nb1": 1.5, "Nb2": 1.42, "Nb3": 1.42, "Br1": -0.61, "Br2": -0.69, "Br3": -0.55, "Br4": -0.55, "Br5": -0.56, "Br6": -0.53, "Br7": -0.61}, "mean_basin_volumes_Å3": {"Cs": 36.4, "Nb": 14.0, "S": 20.0, "Br": 32.5}}, "structure": {"cell": {"a": 9.866, "b": 18.858, "c": 7.082, "beta": 98.31}, "sites": [["Cs", "4e", 0.1124, 0.0918, 0.2719], ["Nb", "4e", 0.168, 0.6677, 0.7827], ["Nb", "4e", 0.4244, 0.6699, 0.037], ["Nb", "4e", 0.4247, 0.6697, 0.635], ["S", "4e", 0.3265, 0.7369, 0.3158], ["Br", "4e", 0.03, 0.7498, 0.5045], ["Br", "4e", 0.0741, 0.0946, 0.766], ["Br", "4e", 0.2331, 0.5756, 0.0499], ["Br", "4e", 0.2361, 0.5742, 0.5463], ["Br", "4e", 0.3553, 0.2497, 0.872], ["Br", "4e", 0.4362, 0.0807, 0.6356], ["Br", "4e", 0.458, 0.0959, 0.1402]], "relaxed_in": "r²SCAN+rVV10", "starting_structure": "a calculated one from the Materials Project"}, "ground_state": {"method": "r²SCAN+rVV10", "program": "our DFT code", "energy_above_hull_meV_per_atom": 0, "magnetic_order": "none"}, "notes_on_the_results": {"notes": ["The remaining notes are on the crystal's structure and ground state.", "The ground state's bands, in r²SCAN+rVV10, touch or overlap only slightly, and that functional can close a real gap."]}, "run_times": {"this_property": ["Our DFT code, r²SCAN+rVV10 single point with Bader charges (48 atoms, 80 k-points): 2.1 min on 16 vCPUs (Intel Xeon)."]}}